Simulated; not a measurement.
{"formula": "MgZn7Se8", "space_group": "F-43m", "property": "infrared spectrum", "method": {"name": "r²SCAN, from the harmonic vibrations at Γ and the Born charges", "program": "dft", "known_error": "In our tests of r²SCAN on 200 measured infrared and Raman lines of 41 crystals, half of the frequencies were within 1.6% and nine in ten within 7%, soft ones worst, but no intensity was compared with a measurement."}, "notes": ["By symmetry, the optical modes are 3A1 + 3E, seen in Raman spectra alone; 8T2, seen in both Raman and infrared spectra; and 4T1, seen in neither.", "Only a few kinds of bond are examined in naming a mode's motion, so it may also stretch others.", "The lines are at their harmonic, transverse frequencies. Stability away from Γ wasn't calculated. Intensities are areas, averaged over directions and for a mole of the formula as it's written. A relative one has the largest as 100, and is null where symmetry forbids the line. Only the main shares of the kinetic energy are given.", "The remaining notes are on the crystal's structure and ground state.", "The gap in r²SCAN is typically 20 to 30% too narrow, by our tests."], "values": {"infrared_active_lines": 8, "strongest_line_cm-1": 198, "its_intensity_km_per_mol": 1491, "total_intensity_km_per_mol": 3009, "highest_polar_longitudinal_frequency_cm-1": 320, "lines": [{"frequency_cm-1": 54, "symmetry": "T1", "relative_intensity": null, "raman_active": false, "kinetic_energy": "Zn 52%, Se 48%"}, {"frequency_cm-1": 55, "symmetry": "E", "relative_intensity": null, "raman_active": true, "kinetic_energy": "Zn 52%, Se 48%"}, {"frequency_cm-1": 58, "symmetry": "T2", "relative_intensity": 0, "raman_active": true, "kinetic_energy": "Se 55%, Zn 38%"}, {"frequency_cm-1": 71, "symmetry": "T1", "relative_intensity": null, "raman_active": false, "kinetic_energy": "Zn 63%, Se 37%"}, {"frequency_cm-1": 75, "symmetry": "T2", "relative_intensity": 0, "raman_active": true, "kinetic_energy": "Se 47%, Zn 46%"}, {"frequency_cm-1": 171, "symmetry": "A1", "relative_intensity": null, "raman_active": true, "kinetic_energy": "Zn 61%, Se 39%"}, {"frequency_cm-1": 173, "symmetry": "T2", "relative_intensity": 0, "raman_active": true, "kinetic_energy": "Zn 55%, Se 44%"}, {"frequency_cm-1": 191, "symmetry": "E", "relative_intensity": null, "raman_active": true, "kinetic_energy": "Se 98%"}, {"frequency_cm-1": 192, "symmetry": "A1", "relative_intensity": null, "raman_active": true, "kinetic_energy": "Se 100%"}, {"frequency_cm-1": 198, "symmetry": "T2", "relative_intensity": 100, "raman_active": true, "kinetic_energy": "Zn 51%, Se 49%", "motion": "stretches Zn–Se"}, {"frequency_cm-1": 199, "symmetry": "T2", "relative_intensity": 4, "raman_active": true, "kinetic_energy": "Zn 80%, Se 19%", "motion": "stretches Zn–Se"}, {"frequency_cm-1": 200, "symmetry": "T1", "relative_intensity": null, "raman_active": false, "kinetic_energy": "Se 56%, Zn 44%", "motion": "stretches Zn–Se"}, {"frequency_cm-1": 204, "symmetry": "T2", "relative_intensity": 29, "raman_active": true, "kinetic_energy": "Se 54%, Zn 46%", "motion": "stretches Zn–Se"}, {"frequency_cm-1": 204, "symmetry": "E", "relative_intensity": null, "raman_active": true, "kinetic_energy": "Se 54%, Zn 46%", "motion": "stretches Zn–Se"}, {"frequency_cm-1": 206, "symmetry": "T1", "relative_intensity": null, "raman_active": false, "kinetic_energy": "Se 59%, Zn 41%", "motion": "stretches Zn–Se"}, {"frequency_cm-1": 210, "symmetry": "T2", "relative_intensity": 31, "raman_active": true, "kinetic_energy": "Se 58%, Zn 42%", "motion": "stretches Zn–Se"}, {"frequency_cm-1": 210, "symmetry": "A1", "relative_intensity": null, "raman_active": true, "kinetic_energy": "Se 62%, Zn 38%", "motion": "stretches Zn–Se"}, {"frequency_cm-1": 311, "symmetry": "T2", "relative_intensity": 36, "raman_active": true, "kinetic_energy": "Mg 82%, Se 17%", "motion": "stretches Mg–Se"}]}, "structure": {"cell": {"a": 11.402}, "sites": [["Mg", "4a", 0, 0, 0], ["Zn", "4b", 0.5, 0.5, 0.5], ["Zn", "24g", 0, 0.25, 0.25], ["Se", "16e", 0.128, 0.128, 0.128], ["Se", "16e", 0.6251, 0.6251, 0.6251]], "relaxed_in": "r²SCAN", "starting_structure": "an ordered model of a disordered alloy, made by putting other elements into a structure from the Materials Project or the Crystallography Open Database and relaxing it with the learned potential PET-OMat"}, "ground_state": {"method": "r²SCAN", "program": "dft", "energy_above_hull_meV_per_atom": 9, "magnetic_order": "none"}, "notes_on_the_results": {"notes": ["The Born charges, as means over directions and each element's atoms, are 1.92 for Mg, 2.06 for Zn and −2.04 for Se. A flat surface's strongest phonon polariton, at which the permittivity is −1, lies at 235 cm⁻¹."]}, "run_times": {"this_property": ["r²SCAN DFPT Γ-point phonons, permittivity and Born charges with their ground state (16 atoms, 4×4×4 k-mesh, further k-points of its own for the field's response): 81 s on 16 vCPUs (AMD EPYC)."]}}